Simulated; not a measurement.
{"material": "amorphous SiO₂/largely crystalline HfO₂ with an oxide layer of 50% Mg and 50% Ti", "family": "dipole layers between amorphous silica and largely crystalline hafnia", "design": {"dopant": "Mg", "codopant": "Ti", "share": 50}, "added_cations_1e14_per_cm2": {"Mg": 3.63, "Ti": 3.63}, "method": "Learned potentials made this structure. NEP89 quenched the two films, and PET-MAD relaxed them, and then, with every mass set to 25 u, melted the middle of the stack at 5000 K, held it at 3200 K for 4.5 ps, cooled it to 1400 K in 9 ps and then to 100 K, and relaxed it. r²SCAN at 500 eV (PAW, Γ point, dipole correction) then relaxed it for up to 12 steps, towards 0.12 eV/Å. Atoms tagged 0 stayed where the potentials put them, and those tagged 2 moved as one body. The undoped stacks' and crystalline oxides' values were calculated beforehand in the DFT code, with the same PAW files. A threshold shift is the vacuum step of a blank, which is the same stack with a layer of HfO₂, less this stack's.", "check_against_measurements": "This method missed its check: for six elements, differences between mean shifts were 0.32 V off, where 0.25 was allowed and predicting no change gives 0.44. That supports a large change's direction, and not its size. The other quantities are unchecked. Measured with Ti alone, in other stacks: about +0.25 V for 1 nm of its oxide (Maeng et al., Applied Physics Letters 96, 082905, 2010).", "limits": "There is no silicon channel, gate metal or fixed charge, and the layer was put at the interface by hand. The potentials have no explicit long-range electrostatics. PET-MAD's energies favour large dipoles more than r²SCAN's do, so it probably exaggerates differences between layers. The slab's free faces can set its gap. The melt's height is fixed by an assumed volume for each oxide, which the added thickness mostly repeats.", "note": "This is one small glass. Its step scatters from glass to glass by 0.6 to 1.2 V, depending on the layer, so only the mean of many is a prediction. A state's shares are as the DFT code divides it among the atoms, and another division would give other shares.", "zero_of_the_shifts": "The blank only adds HfO₂ to HfO₂, which should shift nothing, yet its vacuum step lies 0.26 ± 0.05 V from that of the stack with no layer, for an unknown cause. So the zero of these shifts is unsure by about that much, and those from the blank were mostly more negative than the measured ones. This layer's mean shift is negative from the blank and positive from the stack with no layer, so the calculation doesn't show which way it moves a threshold.", "threshold_shift_of_all_cells_V": {"mean": -0.203, "standard_error": 0.084, "cells": 128, "mean_from_the_stack_with_no_layer": 0.062}, "r2SCAN": {"vacuum_step_hafnia_less_silica_eV": -2.209, "slab_gap_eV": 2.965, "highest_filled_state_shares": {"Si": 0.05, "O": 0.93, "Hf": 0.0, "Mg": 0.01, "Ti": 0.01}, "lowest_empty_state_shares": {"Si": 0.0, "O": 0.27, "Hf": 0.13, "Mg": 0.01, "Ti": 0.59}, "threshold_shift_V": 0.608, "largest_force_left_eV_per_angstrom": 0.113, "dopants": {"Mg": {"effective_coordination_number": 4.28, "oxygen_bond_angstrom": 2.024, "share_of_its_oxygens_on_Si": 0.4, "share_of_its_oxygens_on_Hf": 0.6}, "Ti": {"effective_coordination_number": 3.9, "oxygen_bond_angstrom": 1.859, "share_of_its_oxygens_on_Si": 0.33, "share_of_its_oxygens_on_Hf": 0.61}}, "Si_O_Si_bridges": 42, "oxygens_on_one_Si": 12, "O_O_bonds": 0}, "structure_from_the_learned_potentials": {"cell_angstrom": [10.5, 10.5, 28.0], "elements": "Si Si Si Si O Si O O O O O O O O Si O Si O O O O Si Si O Si O Si Si O Si O Si O O Si O O Si Si O Si O O O Si O Si O O O O O O O O Si O O O Si O O O O O O Si O O O Si O O O O Hf Hf Hf O O Hf O Hf O Hf O O Hf O O Hf Hf O O Hf Hf O O Hf Hf O O O O Hf O O Hf O Hf O O Hf O O O O O O O Hf O O O O Hf Hf O O O O O Hf Hf O O O O O O O O Hf Hf O O O O O O O O Mg Mg Ti Mg O O Ti O Ti O Ti Mg", "tags": "10110101010010101001100110010000001010010001110011011111001011010101111012222222211112211112212111111122111221212121221211121121221112221212222211111111111111111111", "positions_angstrom": [[4.262, 0.874, 13.952], [0.029, 0.477, 6.033], [4.102, 1.202, 10.808], [1.31, 1.023, 9.64], [0.359, 4.674, 5.394], [9.199, 2.465, 10.823], [9.82, 3.483, 7.416], [8.294, 1.262, 11.412], [0.684, 6.24, 7.603], [3.985, 8.418, 12.368], [0.181, 1.954, 5.381], [3.672, 9.9, 7.685], [10.199, 7.439, 10.131], [10.15, 7.222, 5.405], [4.416, 3.915, 9.313], [7.643, 7.976, 5.483], [10.31, 6.165, 9.027], [6.54, 6.491, 7.281], [8.519, 3.264, 5.113], [4.736, 10.489, 9.95], [10.408, 9.754, 14.606], [5.299, 6.483, 8.293], [2.772, 0.63, 7.084], [1.759, 3.871, 12.011], [8.156, 10.161, 11.084], [7.267, 3.893, 7.335], [9.726, 9.904, 8.554], [1.923, 4.942, 10.816], [4.418, 3.445, 7.784], [9.18, 8.419, 5.909], [9.658, 9.838, 5.234], [4.358, 3.107, 6.214], [4.987, 6.878, 5.202], [2.139, 1.494, 8.312], [6.64, 6.23, 15.289], [1.559, 10.446, 6.241], [2.425, 6.373, 11.386], [0.732, 6.16, 5.973], [6.57, 6.749, 5.692], [5.242, 8.006, 8.891], [3.713, 6.039, 5.865], [9.44, 8.628, 7.528], [3.912, 6.239, 7.469], [4.708, 2.615, 10.262], [4.17, 9.215, 9.098], [1.376, 8.643, 11.993], [8.556, 4.02, 8.29], [9.779, 0.637, 7.478], [6.883, 9.412, 11.567], [9.8, 7.367, 12.994], [2.232, 6.563, 5.472], [0.11, 1.953, 10.159], [5.388, 5.252, 9.383], [4.579, 2.211, 14.794], [8.362, 3.198, 9.649], [10.326, 8.125, 11.634], [7.074, 5.351, 5.042], [8.817, 5.601, 8.613], [9.55, 3.469, 12.045], [9.993, 3.36, 5.804], [0.532, 5.078, 9.988], [2.456, 0.988, 10.804], [3.708, 4.437, 5.517], [0.648, 10.046, 9.343], [3.584, 1.677, 6.125], [0.969, 4.922, 14.36], [7.146, 3.866, 5.71], [2.949, 4.391, 9.717], [2.949, 8.512, 9.903], [8.432, 10.032, 9.473], [2.818, 7.955, 11.437], [5.812, 2.971, 5.48], [9.469, 3.308, 14.916], [0.773, 6.59, 22.905], [7.777, 6.59, 22.898], [4.276, 10.471, 21.427], [6.026, 2.636, 22.528], [7.776, 10.473, 21.429], [6.026, 4.106, 21.135], [9.528, 6.634, 20.942], [9.525, 2.635, 22.534], [1.17, 2.605, 18.745], [9.178, 9.235, 18.491], [2.695, 9.33, 17.504], [3.659, 9.106, 15.73], [6.027, 6.634, 20.942], [9.526, 4.106, 21.144], [2.358, 5.706, 15.669], [7.726, 9.271, 14.081], [0.27, 0.096, 19.145], [5.88, 2.078, 18.856], [7.776, 5.221, 21.425], [7.772, 3.783, 22.955], [0.824, 5.117, 19.326], [0.776, 5.223, 21.43], [6.92, 10.182, 15.723], [5.449, 8.967, 16.726], [7.737, 10.391, 19.362], [9.683, 5.218, 15.337], [2.706, 4.213, 18.631], [2.685, 6.304, 17.735], [0.681, 1.664, 13.592], [2.522, 1.386, 20.945], [2.525, 9.359, 21.144], [7.945, 2.948, 16.666], [8.611, 9.3, 16.591], [8.01, 2.549, 18.717], [0.774, 10.473, 21.431], [6.028, 1.383, 20.945], [5.91, 9.43, 18.662], [2.522, 6.637, 20.947], [6.206, 0.684, 17.487], [4.276, 5.222, 21.426], [4.428, 0.151, 19.361], [4.278, 6.588, 22.901], [0.396, 6.046, 16.653], [9.525, 9.358, 21.139], [4.277, 3.781, 22.953], [4.402, 5.174, 19.346], [6.027, 9.355, 21.138], [6.073, 6.304, 18.774], [5.979, 3.326, 17.229], [7.82, 5.423, 19.328], [0.775, 1.34, 22.906], [6.071, 6.256, 16.83], [9.746, 5.958, 18.564], [2.526, 2.635, 22.531], [3.929, 2.62, 18.886], [7.774, 9.032, 22.955], [0.773, 9.033, 22.956], [8.919, 4.668, 17.138], [4.586, 7.889, 19.07], [2.568, 7.844, 18.831], [2.524, 7.885, 22.532], [4.276, 9.03, 22.954], [0.776, 3.783, 22.958], [5.888, 7.209, 14.317], [7.776, 1.34, 22.904], [7.45, 7.962, 18.719], [4.275, 1.339, 22.9], [2.526, 4.108, 21.142], [9.525, 1.386, 20.948], [6.026, 7.884, 22.528], [9.525, 7.884, 22.528], [3.14, 4.007, 16.711], [8.292, 6.706, 15.234], [0.116, 7.824, 18.678], [9.571, 9.556, 11.712], [6.684, 4.562, 15.087], [5.258, 10.15, 14.437], [7.73, 1.408, 15.323], [4.42, 1.128, 12.388], [1.278, 10.299, 13.275], [5.837, 8.574, 12.926], [9.195, 8.449, 14.482], [9.788, 1.227, 15.036], [9.682, 1.607, 17.082], [2.888, 0.103, 14.459], [4.871, 3.833, 15.582], [4.016, 5.063, 14.672], [0.456, 3.372, 13.203], [2.711, 7.569, 15.162], [10.0, 1.837, 18.827], [2.62, 1.124, 18.94]]}, "structure_after_r2SCAN": {"cell_angstrom": [10.5, 10.5, 28.0], "elements": "Si Si Si Si O Si O O O O O O O O Si O Si O O O O Si Si O Si O Si Si O Si O Si O O Si O O Si Si O Si O O O Si O Si O O O O O O O O Si O O O Si O O O O O O Si O O O Si O O O O Hf Hf Hf O O Hf O Hf O Hf O O Hf O O Hf Hf O O Hf Hf O O Hf Hf O O O O Hf O O Hf O Hf O O Hf O O O O O O O Hf O O O O Hf Hf O O O O O Hf Hf O O O O O O O O Hf Hf O O O O O O O O Mg Mg Ti Mg O O Ti O Ti O Ti Mg", "tags": "10110101010010101001100110010000001010010001110011011111001011010101111012222222211112211112212111111122111221212121221211121121221112221212222211111111111111111111", "positions_angstrom": [[4.366, 0.749, 13.874], [0.029, 0.477, 6.033], [4.092, 1.203, 10.767], [1.309, 1.003, 9.626], [0.359, 4.674, 5.394], [9.205, 2.444, 10.796], [9.82, 3.483, 7.416], [8.345, 1.228, 11.426], [0.684, 6.24, 7.603], [3.961, 8.395, 12.335], [0.181, 1.954, 5.381], [3.672, 9.9, 7.685], [10.216, 7.426, 10.069], [10.15, 7.222, 5.405], [4.415, 3.936, 9.292], [7.643, 7.976, 5.483], [10.312, 6.146, 9.003], [6.54, 6.491, 7.281], [8.519, 3.264, 5.113], [4.734, 10.494, 9.918], [10.524, 9.644, 14.442], [5.299, 6.483, 8.293], [2.772, 0.63, 7.084], [1.855, 3.776, 11.859], [8.15, 10.138, 11.056], [7.267, 3.893, 7.335], [9.726, 9.904, 8.554], [1.934, 4.923, 10.73], [4.418, 3.445, 7.784], [9.18, 8.419, 5.909], [9.658, 9.838, 5.234], [4.358, 3.107, 6.214], [4.987, 6.878, 5.202], [2.139, 1.494, 8.312], [6.731, 6.052, 15.042], [1.559, 10.446, 6.241], [2.417, 6.339, 11.355], [0.732, 6.16, 5.973], [6.57, 6.749, 5.692], [5.265, 8.01, 8.885], [3.713, 6.039, 5.865], [9.44, 8.628, 7.528], [3.912, 6.239, 7.469], [4.659, 2.639, 10.255], [4.185, 9.21, 9.075], [1.383, 8.622, 11.896], [8.556, 4.02, 8.29], [9.779, 0.637, 7.478], [6.827, 9.448, 11.485], [9.924, 7.216, 12.918], [2.232, 6.563, 5.472], [0.109, 1.942, 10.124], [5.402, 5.258, 9.389], [4.766, 2.03, 14.755], [8.346, 3.182, 9.644], [10.344, 8.061, 11.576], [7.074, 5.351, 5.042], [8.817, 5.601, 8.613], [9.599, 3.459, 11.998], [9.993, 3.36, 5.804], [0.512, 5.052, 9.97], [2.454, 0.948, 10.789], [3.708, 4.437, 5.517], [0.647, 10.028, 9.343], [3.584, 1.677, 6.125], [1.084, 4.761, 14.193], [7.146, 3.866, 5.71], [2.942, 4.456, 9.593], [2.966, 8.474, 9.853], [8.426, 10.054, 9.451], [2.816, 7.916, 11.376], [5.812, 2.971, 5.48], [9.608, 3.146, 14.765], [0.958, 6.273, 22.644], [7.961, 6.272, 22.637], [4.461, 10.154, 21.166], [6.21, 2.318, 22.267], [7.96, 10.156, 21.168], [6.21, 3.789, 20.874], [9.712, 6.317, 20.681], [9.709, 2.318, 22.273], [1.359, 2.31, 18.521], [9.368, 8.958, 18.25], [2.867, 9.116, 17.342], [3.804, 8.906, 15.543], [6.211, 6.316, 20.681], [9.711, 3.789, 20.882], [2.477, 5.51, 15.489], [7.829, 9.058, 13.904], [0.438, -0.184, 18.887], [6.054, 1.843, 18.625], [7.961, 4.904, 21.164], [7.956, 3.466, 22.694], [0.97, 4.827, 19.067], [0.96, 4.906, 21.169], [7.051, 10.011, 15.5], [5.611, 8.736, 16.491], [7.93, 10.09, 19.109], [9.77, 5.082, 15.109], [2.862, 3.91, 18.397], [2.813, 6.038, 17.539], [0.809, 1.537, 13.397], [2.707, 1.069, 20.684], [2.709, 9.042, 20.883], [8.147, 2.74, 16.469], [8.751, 9.096, 16.37], [8.211, 2.268, 18.502], [0.958, 10.156, 21.169], [6.212, 1.066, 20.684], [6.092, 9.134, 18.416], [2.706, 6.32, 20.686], [6.374, 0.444, 17.287], [4.46, 4.904, 21.165], [4.612, -0.164, 19.124], [4.462, 6.271, 22.639], [0.481, 5.941, 16.413], [9.709, 9.04, 20.878], [4.461, 3.463, 22.692], [4.583, 4.859, 19.095], [6.211, 9.038, 20.877], [6.236, 5.987, 18.512], [6.196, 3.159, 17.072], [7.978, 5.124, 19.088], [0.96, 1.023, 22.644], [6.1, 6.004, 16.566], [9.913, 5.73, 18.343], [2.71, 2.318, 22.269], [4.086, 2.308, 18.614], [7.959, 8.714, 22.694], [0.957, 8.716, 22.695], [9.086, 4.473, 16.918], [4.771, 7.589, 18.824], [2.734, 7.583, 18.628], [2.709, 7.568, 22.271], [4.461, 8.713, 22.693], [0.96, 3.466, 22.697], [5.96, 7.012, 14.069], [7.96, 1.023, 22.643], [7.654, 7.653, 18.434], [4.459, 1.021, 22.638], [2.71, 3.79, 20.88], [9.709, 1.069, 20.687], [6.21, 7.566, 22.267], [9.709, 7.567, 22.267], [3.245, 3.772, 16.481], [8.352, 6.551, 15.073], [0.336, 7.582, 18.498], [9.517, 9.441, 11.683], [6.826, 4.387, 14.841], [5.369, 10.003, 14.263], [7.883, 1.22, 15.12], [4.441, 1.109, 12.336], [1.436, 10.207, 13.163], [5.863, 8.433, 12.754], [9.316, 8.323, 14.387], [9.93, 1.085, 14.805], [9.886, 1.404, 16.836], [2.999, -0.007, 14.415], [5.042, 3.702, 15.426], [4.147, 4.888, 14.496], [0.574, 3.251, 13.044], [2.841, 7.377, 15.012], [10.18, 1.571, 18.588], [2.806, 0.786, 18.641]]}, "run_times": ["melt and quench of 2 cells with the learned potential PET-MAD, 64 runs (164 atoms): 3,174 to 5,339 s each on 4 vCPUs (AMD EPYC, Intel Xeon).", "r²SCAN relaxation, 128 runs (164 atoms): 105 to 850 s each on 16 vCPUs (AMD EPYC, Intel Xeon).", "HSE06 single point, 4 runs (164 atoms): 424 to 1,184 s each on 16 vCPUs (AMD EPYC, Intel Xeon)."]}